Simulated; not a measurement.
{"series": "Mo through openings in monolayer 1T-TiS₂", "what_changes": "the opening", "about": "These values are gathered from the members' own records, and the series may have further members that aren't given here. A pair of members is compared in the methods that have both. The methods disagree on it if two put it in opposite orders, each by more than any stated margin, and it's otherwise too close to tell if one is within that margin. Signs are counted likewise. A percentage is null where the mean size is within the margin. Agreement between methods doesn't show that they're right.", "quantities": [{"quantity": "the barrier for one neutral atom to pass through, from where it lands on the upper face (0 where it falls into the opening; a low one can hide a deep trap, as it leaves out the energy to get away), in eV", "methods_and_checks": ["Plane-wave PAW DFT in our DFT code, on a neutral, free-standing sheet. r²SCAN+rVV10 (in TaS₂ and NbS₂, rev-vdW-DF2) relaxed the minima and paths, which the learned potential PET-MAD-S 1.6 proposed, and the other functionals are single points at its structures. The barriers are unchecked, as we found no measured one for a metal's passage through a known opening. Against related measurements, mostly on supported sheets or bulk crystals, r²SCAN+rVV10 missed two of our marks. Taking a top under the free atom's energy plus 0.3 eV as passable, it gave 4 of 5 reported outcomes (3 of them inferred with DFT's help), but not the only one that was blocked, Au at bilayer silica. For K on graphene it gave a binding 46% (0.46 eV) stronger, and a height just over 7% lower, than those on graphite, against marks of 25% and 7%. It met our marks on 6 bond lengths in graphene's holes (1.2% off on average; 4 are EXAFS fits of N-doped carbon powders) and on adatoms' sites and magnetism (5 of 6 right, but not Co's site). The search can miss a lower path or minimum. A second one, with other random starts and twice the effort, moved 5 of 58 random cases' barriers by over 0.1 eV: one down by 0.4 eV (53%), and four up by 8 to 14%. Another learned potential led DFT to a barrier over 0.1 eV lower in 2 of 27 (by 4 to 5%), and to such a deeper minimum in 1 of 28 (by 7% of its binding). Cells about twice as large moved 10 barriers by 0.05 eV on average (1.5% of their mean, but 45% of the smallest), and their binding energies by up to 7%, though the cases that depend most on the k-mesh weren't among them. In 4 cases VASP, on the same structures, differed by up to 0.02 eV in the barrier (at most 8%) and up to 0.13 eV in the binding energy (29% of that one)."], "members": [{"member": "no defect", "r²SCAN+rVV10": 1.28, "HSE06+rVV10": 1.33, "rev-vdW-DF2": 1.1, "RPBE": 1.1}, {"member": "one S vacancy in the upper face", "note": "From above the atom can stop at a height of 1.8 Å, but a way that never rises more than 0.1 eV above that leads on to a minimum that is 0.87 eV lower, in r²SCAN+rVV10 on the coarser k-mesh. So that minimum is taken as the landing. In r²SCAN+rVV10 the cell's moment is 2 μB at the upper landing and 0 at the top, so the barrier assumes that the spin changes freely on the way.", "r²SCAN+rVV10": 1.44, "HSE06+rVV10": 1.44, "rev-vdW-DF2": 1.42, "RPBE": 1.46}, {"member": "two S vacancies, one in each face and as close as they can be", "note": "A trap lies on the path, out of which the atom has to climb about 1.7 eV in r²SCAN+rVV10, more than the barrier from above. In r²SCAN+rVV10 the cell's moment is 2 μB at the upper landing and 4 at the top, so the barrier assumes that the spin changes freely on the way. ", "r²SCAN+rVV10": 1.13, "HSE06+rVV10": 0.84, "rev-vdW-DF2": 1.25, "RPBE": 1.33}], "agreement": {"margin": 0.1, "all methods": {"on_each_member's_sign": {"agree": 3, "disagree": 0}, "on_each_pair's_order": {"agree": 2, "disagree": 1}}, "HSE06+rVV10 against r²SCAN+rVV10": {"on_each_member's_sign": {"agree": 3, "disagree": 0}, "on_each_pair's_order": {"agree": 3, "disagree": 0}, "mean_difference": -0.08, "mean_absolute_difference_as_percent_of_the_mean_size": 8.8, "mean_absolute_difference_in_changes_between_members_as_percent_of_their_mean_size": 109.7}, "rev-vdW-DF2 against r²SCAN+rVV10": {"on_each_member's_sign": {"agree": 3, "disagree": 0}, "on_each_pair's_order": {"agree": 2, "disagree": 1}, "mean_difference": -0.0267, "mean_absolute_difference_as_percent_of_the_mean_size": 8.3, "mean_absolute_difference_in_changes_between_members_as_percent_of_their_mean_size": 96.8}, "RPBE against r²SCAN+rVV10": {"on_each_member's_sign": {"agree": 3, "disagree": 0}, "on_each_pair's_order": {"agree": 2, "disagree": 1}, "mean_difference": 0.0133, "mean_absolute_difference_as_percent_of_the_mean_size": 10.4, "mean_absolute_difference_in_changes_between_members_as_percent_of_their_mean_size": 122.6}}}, {"quantity": "the atom's binding energy in the deepest minimum that was found at the opening with the sheet's atoms in their places, from the free atom (positive where it binds), in eV", "methods_and_checks": ["Plane-wave PAW DFT in our DFT code, on a neutral, free-standing sheet. r²SCAN+rVV10 (in TaS₂ and NbS₂, rev-vdW-DF2) relaxed the minima and paths, which the learned potential PET-MAD-S 1.6 proposed, and the other functionals are single points at its structures. The barriers are unchecked, as we found no measured one for a metal's passage through a known opening. Against related measurements, mostly on supported sheets or bulk crystals, r²SCAN+rVV10 missed two of our marks. Taking a top under the free atom's energy plus 0.3 eV as passable, it gave 4 of 5 reported outcomes (3 of them inferred with DFT's help), but not the only one that was blocked, Au at bilayer silica. For K on graphene it gave a binding 46% (0.46 eV) stronger, and a height just over 7% lower, than those on graphite, against marks of 25% and 7%. It met our marks on 6 bond lengths in graphene's holes (1.2% off on average; 4 are EXAFS fits of N-doped carbon powders) and on adatoms' sites and magnetism (5 of 6 right, but not Co's site). The search can miss a lower path or minimum. A second one, with other random starts and twice the effort, moved 5 of 58 random cases' barriers by over 0.1 eV: one down by 0.4 eV (53%), and four up by 8 to 14%. Another learned potential led DFT to a barrier over 0.1 eV lower in 2 of 27 (by 4 to 5%), and to such a deeper minimum in 1 of 28 (by 7% of its binding). Cells about twice as large moved 10 barriers by 0.05 eV on average (1.5% of their mean, but 45% of the smallest), and their binding energies by up to 7%, though the cases that depend most on the k-mesh weren't among them. In 4 cases VASP, on the same structures, differed by up to 0.02 eV in the barrier (at most 8%) and up to 0.13 eV in the binding energy (29% of that one)."], "members": [{"member": "no defect", "r²SCAN+rVV10": 4.56, "HSE06+rVV10": 4.38, "rev-vdW-DF2": 5.57, "RPBE": 4.54}, {"member": "one S vacancy in the upper face", "r²SCAN+rVV10": 4.01, "HSE06+rVV10": 4.01, "rev-vdW-DF2": 4.95, "RPBE": 3.95}, {"member": "two S vacancies, one in each face and as close as they can be", "note": "In r²SCAN+rVV10 a minimum with an atom of the sheet out of its place lies 0.36 eV deeper. ", "r²SCAN+rVV10": 4.02, "HSE06+rVV10": 3.86, "rev-vdW-DF2": 4.99, "RPBE": 4.02}], "agreement": {"margin": 0.1, "all methods": {"on_each_member's_sign": {"agree": 3, "disagree": 0}, "on_each_pair's_order": {"agree": 2, "disagree": 0, "too_close_to_tell": 1}}, "HSE06+rVV10 against r²SCAN+rVV10": {"on_each_member's_sign": {"agree": 3, "disagree": 0}, "on_each_pair's_order": {"agree": 2, "disagree": 0, "too_close_to_tell": 1}, "mean_difference": -0.113, "mean_absolute_difference_as_percent_of_the_mean_size": 2.7, "mean_absolute_difference_in_changes_between_members_as_percent_of_their_mean_size": 32.7}, "rev-vdW-DF2 against r²SCAN+rVV10": {"on_each_member's_sign": {"agree": 3, "disagree": 0}, "on_each_pair's_order": {"agree": 2, "disagree": 0, "too_close_to_tell": 1}, "mean_difference": 0.973, "mean_absolute_difference_as_percent_of_the_mean_size": 23.2, "mean_absolute_difference_in_changes_between_members_as_percent_of_their_mean_size": 12.7}, "RPBE against r²SCAN+rVV10": {"on_each_member's_sign": {"agree": 3, "disagree": 0}, "on_each_pair's_order": {"agree": 2, "disagree": 0, "too_close_to_tell": 1}, "mean_difference": -0.0267, "mean_absolute_difference_as_percent_of_the_mean_size": 0.6, "mean_absolute_difference_in_changes_between_members_as_percent_of_their_mean_size": 10.9}}}]}